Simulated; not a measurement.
{"material": "amorphous SiO₂/largely crystalline HfO₂ with an oxide layer of 75% Cs and 25% Mg", "family": "dipole layers between amorphous silica and largely crystalline hafnia", "design": {"dopant": "Cs", "codopant": "Mg", "share": 25}, "added_cations_1e14_per_cm2": {"Cs": 5.44, "Mg": 1.81}, "method": "Learned potentials made this structure. NEP89 quenched the two films, and PET-MAD relaxed them, and then, with every mass set to 25 u, melted the middle of the stack at 5000 K, held it at 3200 K for 4.5 ps, cooled it to 1400 K in 9 ps and then to 100 K, and relaxed it. r²SCAN at 500 eV (PAW, Γ point, dipole correction) then relaxed it for up to 12 steps, towards 0.12 eV/Å. Atoms tagged 0 stayed where the potentials put them, and those tagged 2 moved as one body. The undoped stacks' and crystalline oxides' values were calculated beforehand in the DFT code, with the same PAW files. A threshold shift is the vacuum step of a blank, which is the same stack with a layer of HfO₂, less this stack's.", "check_against_measurements": "This method missed its check: for six elements, differences between mean shifts were 0.32 V off, where 0.25 was allowed and predicting no change gives 0.44. That supports a large change's direction, and not its size. The other quantities are unchecked. No measured shift was compared for Cs.", "limits": "There is no silicon channel, gate metal or fixed charge, and the layer was put at the interface by hand. The potentials have no explicit long-range electrostatics. PET-MAD's energies favour large dipoles more than r²SCAN's do, so it probably exaggerates differences between layers. The slab's free faces can set its gap. The melt's height is fixed by an assumed volume for each oxide, which the added thickness mostly repeats.", "note": "This is one small glass. Its step scatters from glass to glass by 0.6 to 1.2 V, depending on the layer, so only the mean of many is a prediction. A state's shares are as the DFT code divides it among the atoms, and another division would give other shares.", "zero_of_the_shifts": "The blank only adds HfO₂ to HfO₂, which should shift nothing, yet its vacuum step lies 0.26 ± 0.05 V from that of the stack with no layer, for an unknown cause. So the zero of these shifts is unsure by about that much, and those from the blank were mostly more negative than the measured ones.", "threshold_shift_of_all_cells_V": {"mean": -1.752, "standard_error": 0.116, "cells": 122, "mean_from_the_stack_with_no_layer": -1.481}, "r2SCAN": {"vacuum_step_hafnia_less_silica_eV": 0.151, "slab_gap_eV": 3.934, "highest_filled_state_shares": {"Si": 0.02, "O": 0.94, "Hf": 0.01, "Cs": 0.03, "Mg": 0.0}, "lowest_empty_state_shares": {"Si": 0.11, "O": 0.59, "Hf": 0.06, "Cs": 0.2, "Mg": 0.03}, "threshold_shift_V": -1.556, "largest_force_left_eV_per_angstrom": 0.065, "dopants": {"Cs": {"effective_coordination_number": 5.46, "oxygen_bond_angstrom": 3.063, "share_of_its_oxygens_on_Si": 0.69, "share_of_its_oxygens_on_Hf": 0.46}, "Mg": {"effective_coordination_number": 3.87, "oxygen_bond_angstrom": 1.945, "share_of_its_oxygens_on_Si": 0.38, "share_of_its_oxygens_on_Hf": 0.62}}, "Si_O_Si_bridges": 43, "oxygens_on_one_Si": 10, "O_O_bonds": 0}, "structure_from_the_learned_potentials": {"cell_angstrom": [10.5, 10.5, 30.0], "elements": "Si O Si O O Si Si O Si O O O O Si O Si O O O O Si O Si O O Si Si Si O O O O Si O O Si O O O Si O O O Si O Si O O O O O O O Si Si O O O O O O O Si Si Si O Si O O Si O O O Hf O O O Hf Hf O Hf O O O O O O O O O O Hf O O O Hf O O O Hf O O O O O Hf O O O Hf O Hf O Hf Hf O Hf O O O O O Hf Hf O Hf Hf O O O Hf O Hf Hf O O Hf O O O Hf O Hf Hf Cs Cs O O Cs Mg Mg Cs Cs O O Cs O", "tags": "0000110001101111111110100001111010101101010011010100110011100000000011001221112122121221222111111121221122212212212212111222111122122112212221111111111111111", "positions_angstrom": [[4.75, 7.036, 8.783], [2.42, 5.132, 6.037], [0.911, 1.338, 6.302], [9.968, 1.146, 5.533], [8.207, 0.909, 12.173], [7.162, 5.517, 9.404], [4.015, 5.354, 6.414], [6.361, 6.863, 8.993], [9.177, 10.267, 5.966], [10.184, 7.493, 9.956], [5.534, 0.949, 11.997], [8.077, 5.046, 8.135], [1.891, 3.521, 12.949], [4.184, 0.698, 11.103], [6.052, 4.618, 10.182], [9.063, 6.066, 17.058], [2.601, 4.323, 10.55], [0.296, 2.881, 15.041], [4.521, 0.787, 9.522], [1.912, 8.843, 9.795], [1.585, 4.828, 9.431], [4.184, 5.686, 8.023], [3.027, 8.363, 10.939], [8.884, 2.545, 8.247], [4.571, 6.675, 5.626], [6.017, 2.934, 6.389], [1.333, 4.062, 6.63], [6.941, 1.628, 11.51], [2.293, 7.676, 12.152], [6.26, 5.632, 12.795], [3.769, 9.702, 11.467], [9.097, 10.41, 7.606], [1.144, 2.284, 13.768], [2.568, 8.235, 5.646], [3.034, 1.779, 11.409], [8.727, 3.839, 7.274], [8.146, 7.448, 17.108], [7.014, 1.327, 9.906], [7.56, 3.459, 6.185], [9.795, 6.043, 10.74], [10.188, 4.301, 6.637], [6.955, 3.146, 12.021], [1.618, 2.688, 5.796], [0.97, 7.788, 8.998], [1.797, 6.38, 9.012], [9.768, 0.597, 11.735], [4.386, 8.223, 7.722], [10.032, 9.625, 12.224], [6.209, 0.022, 7.641], [9.848, 0.835, 10.093], [0.701, 8.116, 7.464], [10.209, 9.089, 5.445], [0.055, 4.799, 10.011], [2.994, 3.366, 11.774], [6.171, 10.5, 6.011], [0.667, 1.459, 7.901], [8.212, 5.902, 10.567], [4.456, 3.82, 12.236], [4.164, 7.425, 10.232], [5.818, 1.536, 5.55], [7.659, 10.104, 5.436], [1.819, 3.884, 8.152], [4.148, 8.184, 6.1], [5.887, 1.155, 8.751], [1.2, 8.951, 6.16], [4.926, 4.071, 5.997], [9.696, 1.158, 8.492], [5.078, 9.391, 5.51], [0.195, 1.623, 12.611], [5.922, 4.442, 11.842], [1.77, 10.483, 6.171], [5.759, 2.565, 7.96], [4.324, 7.87, 20.295], [4.36, 2.473, 24.14], [0.36, 9.477, 22.552], [6.695, 2.428, 18.854], [2.766, 3.904, 16.883], [5.521, 9.417, 20.505], [7.026, 7.723, 23.037], [1.532, 5.959, 18.935], [4.363, 5.972, 24.139], [3.217, 0.724, 24.562], [8.143, 4.686, 17.035], [5.659, 7.722, 24.51], [4.298, 0.477, 20.259], [0.362, 5.975, 22.551], [5.61, 9.476, 22.553], [6.751, 4.141, 20.829], [0.407, 4.223, 24.506], [8.136, 2.473, 22.748], [8.138, 5.974, 22.746], [2.851, 4.341, 19.036], [9.395, 6.003, 18.713], [1.772, 9.395, 19.024], [4.242, 4.276, 20.636], [5.347, 6.004, 20.354], [6.76, 9.534, 18.902], [6.777, 0.766, 20.931], [8.466, 4.223, 24.56], [0.201, 5.976, 20.404], [5.608, 2.474, 22.553], [3.218, 7.724, 24.561], [1.299, 2.445, 18.688], [1.474, 7.687, 20.97], [0.357, 2.472, 22.549], [9.612, 2.472, 24.136], [3.216, 4.224, 24.564], [2.621, 0.752, 17.126], [5.658, 4.222, 24.509], [9.614, 9.472, 24.14], [9.311, 9.608, 18.835], [9.611, 5.972, 24.137], [0.41, 0.724, 24.509], [7.992, 4.162, 19.098], [1.775, 4.224, 23.036], [2.888, 9.474, 22.749], [1.656, 2.384, 16.541], [5.61, 5.973, 22.552], [3.904, 2.508, 18.935], [4.088, 5.894, 18.706], [1.519, 4.15, 20.817], [8.468, 0.725, 24.564], [4.362, 9.474, 24.138], [7.025, 0.723, 23.038], [6.821, 7.758, 20.91], [0.24, 9.429, 20.411], [8.043, 7.817, 19.139], [2.254, 1.494, 14.627], [2.885, 2.474, 22.751], [2.889, 5.972, 22.75], [5.343, 2.512, 20.386], [5.658, 0.725, 24.511], [1.775, 0.723, 23.034], [2.653, 0.806, 19.124], [9.525, 7.733, 20.538], [8.137, 9.474, 22.756], [1.777, 7.723, 23.035], [6.842, 6.008, 19.039], [8.468, 7.721, 24.563], [0.409, 7.725, 24.508], [7.024, 4.223, 23.035], [1.503, 0.822, 20.847], [8.097, 0.734, 19.375], [0.096, 2.519, 20.407], [0.197, 9.202, 16.202], [6.86, 8.304, 12.066], [10.152, 6.328, 12.252], [10.22, 6.223, 16.013], [5.644, 6.148, 16.198], [2.654, 7.544, 19.37], [0.445, 8.054, 12.012], [8.709, 4.482, 14.017], [5.213, 1.819, 16.134], [9.514, 0.726, 20.776], [9.467, 4.258, 20.544], [2.057, 5.904, 14.62], [9.176, 2.391, 18.851]]}, "structure_after_r2SCAN": {"cell_angstrom": [10.5, 10.5, 30.0], "elements": "Si O Si O O Si Si O Si O O O O Si O Si O O O O Si O Si O O Si Si Si O O O O Si O O Si O O O Si O O O Si O Si O O O O O O O Si Si O O O O O O O Si Si Si O Si O O Si O O O Hf O O O Hf Hf O Hf O O O O O O O O O O Hf O O O Hf O O O Hf O O O O O Hf O O O Hf O Hf O Hf Hf O Hf O O O O O Hf Hf O Hf Hf O O O Hf O Hf Hf O O Hf O O O Hf O Hf Hf Cs Cs O O Cs Mg Mg Cs Cs O O Cs O", "tags": "0000110001101111111110100001111010101101010011010100110011100000000011001221112122121221222111111121221122212212212212111222111122122112212221111111111111111", "positions_angstrom": [[4.75, 7.036, 8.783], [2.42, 5.132, 6.037], [0.911, 1.338, 6.302], [9.968, 1.146, 5.533], [8.225, 0.921, 12.165], [7.157, 5.513, 9.404], [4.015, 5.354, 6.414], [6.361, 6.863, 8.993], [9.177, 10.267, 5.966], [10.164, 7.471, 9.905], [5.545, 0.908, 11.974], [8.077, 5.046, 8.135], [1.842, 3.491, 12.85], [4.183, 0.688, 11.091], [6.038, 4.622, 10.179], [9.332, 5.867, 16.748], [2.645, 4.38, 10.523], [0.449, 2.567, 14.977], [4.539, 0.729, 9.51], [1.912, 8.848, 9.78], [1.595, 4.843, 9.423], [4.184, 5.686, 8.023], [3.016, 8.37, 10.93], [8.884, 2.545, 8.247], [4.571, 6.675, 5.626], [6.017, 2.934, 6.389], [1.333, 4.062, 6.63], [6.942, 1.604, 11.495], [2.303, 7.648, 12.133], [6.311, 5.614, 12.793], [3.716, 9.716, 11.485], [9.097, 10.41, 7.606], [1.259, 2.135, 13.631], [2.568, 8.235, 5.646], [3.075, 1.826, 11.306], [8.727, 3.839, 7.274], [8.442, 7.264, 16.785], [7.025, 1.325, 9.891], [7.56, 3.459, 6.185], [9.8, 6.044, 10.712], [10.188, 4.301, 6.637], [6.926, 3.122, 11.992], [1.618, 2.688, 5.796], [0.97, 7.788, 8.998], [1.807, 6.388, 8.991], [9.759, 0.521, 11.694], [4.386, 8.223, 7.722], [9.939, 9.528, 12.161], [6.209, 0.022, 7.641], [9.826, 0.784, 10.064], [0.701, 8.116, 7.464], [10.209, 9.089, 5.445], [0.065, 4.795, 9.99], [3.005, 3.39, 11.733], [6.171, 10.5, 6.011], [0.667, 1.459, 7.901], [8.216, 5.877, 10.556], [4.448, 3.856, 12.249], [4.166, 7.444, 10.224], [5.818, 1.536, 5.55], [7.659, 10.104, 5.436], [1.819, 3.884, 8.152], [4.148, 8.184, 6.1], [5.887, 1.155, 8.751], [1.2, 8.951, 6.16], [4.926, 4.071, 5.997], [9.696, 1.158, 8.492], [5.078, 9.391, 5.51], [0.277, 1.495, 12.494], [5.927, 4.438, 11.841], [1.77, 10.483, 6.171], [5.759, 2.565, 7.96], [4.646, 7.702, 19.998], [4.688, 2.279, 23.818], [0.688, 9.283, 22.23], [7.0, 2.238, 18.535], [3.1, 3.713, 16.603], [5.856, 9.23, 20.193], [7.354, 7.529, 22.715], [1.824, 5.759, 18.606], [4.69, 5.778, 23.817], [3.545, 0.53, 24.24], [8.401, 4.5, 16.723], [5.987, 7.528, 24.188], [4.632, 0.282, 19.948], [0.69, 5.781, 22.23], [5.938, 9.282, 22.231], [7.079, 3.946, 20.51], [0.735, 4.029, 24.184], [8.464, 2.279, 22.426], [8.466, 5.78, 22.424], [3.174, 4.166, 18.755], [9.692, 5.805, 18.386], [2.096, 9.193, 18.692], [4.577, 4.105, 20.32], [5.669, 5.837, 20.058], [7.084, 9.338, 18.572], [7.106, 0.572, 20.606], [8.794, 4.03, 24.238], [0.511, 5.785, 20.082], [5.935, 2.281, 22.231], [3.546, 7.53, 24.239], [1.598, 2.186, 18.364], [1.796, 7.492, 20.641], [0.685, 2.278, 22.227], [9.94, 2.278, 23.814], [3.544, 4.03, 24.242], [3.027, 0.555, 16.814], [5.986, 4.028, 24.187], [9.942, 9.279, 23.818], [9.643, 9.414, 18.513], [9.939, 5.778, 23.815], [0.738, 0.531, 24.187], [8.308, 3.968, 18.799], [2.103, 4.03, 22.714], [3.216, 9.28, 22.428], [2.007, 2.17, 16.304], [5.938, 5.779, 22.23], [4.197, 2.322, 18.662], [4.371, 5.75, 18.42], [1.846, 3.942, 20.481], [8.796, 0.532, 24.242], [4.69, 9.28, 23.816], [7.353, 0.53, 22.716], [7.152, 7.574, 20.586], [0.57, 9.229, 20.093], [8.359, 7.632, 18.823], [2.503, 1.381, 14.303], [3.213, 2.28, 22.429], [3.217, 5.779, 22.428], [5.667, 2.322, 20.077], [5.986, 0.531, 24.189], [2.102, 0.529, 22.712], [2.993, 0.587, 18.826], [9.844, 7.536, 20.209], [8.465, 9.28, 22.434], [2.105, 7.53, 22.713], [7.141, 5.824, 18.729], [8.796, 7.527, 24.241], [0.737, 7.531, 24.186], [7.352, 4.03, 22.713], [1.83, 0.618, 20.527], [8.424, 0.538, 19.06], [0.412, 2.318, 20.097], [0.528, 9.003, 15.989], [6.971, 8.272, 12.084], [10.149, 6.303, 12.225], [10.48, 6.002, 15.683], [5.916, 6.021, 15.98], [2.985, 7.339, 19.058], [0.457, 8.001, 12.14], [8.946, 4.228, 13.825], [5.601, 1.783, 15.902], [9.836, 0.525, 20.455], [9.79, 4.068, 20.228], [2.432, 5.809, 14.574], [9.486, 2.203, 18.545]]}, "run_times": ["melt and quench of 2 cells with the learned potential PET-MAD, 64 runs (157 atoms): 2,923 to 5,324 s each on 4 vCPUs (AMD EPYC, Intel Xeon).", "r²SCAN relaxation, 126 runs (157 atoms): 111 to 1,093 s each on 16 vCPUs (AMD EPYC, Intel Xeon).", "HSE06 single point, 4 runs (157 atoms): 379 to 848 s each on 16 vCPUs (AMD EPYC, Intel Xeon)."]}